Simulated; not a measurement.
{"formula": "CaFeSn2O6", "space_group": "P4_2/nmc", "property": "relaxed structure and formation energy", "method": {"name": "r²SCAN+U (U = 2.5 eV on Fe)", "program": "dft", "known_error": "On oxides and halides with a U in our tests, it missed measured formation enthalpies by 0.03 eV per atom and volumes by 1% on average. Its competing phases and elements may have used any of our builds. Put on one zero, their energies agreed within 0.13 meV per atom in nine of ten, but about one magnetic run in fifty ended in another state."}, "notes": ["A learned potential took the relaxation's first steps, and DFT finished it. No distortion of lower symmetry was looked for, except any that an order of spins or orbitals brings, so the crystal may be unstable against one.", "The values with spin–orbit coupling rest on a further run, with no atom moved and the spins started along c. All the others leave it out.", "The hull is built from a list of measured and predicted phases of these elements, in the same method. Most of those were relaxed by a learned potential and then loosely by DFT, which in a few left the potential's cell as it was.", "The energies of the metals with a U, and of O₂, F₂ and Cl₂, each have a shift that is fitted to measured formation enthalpies.", "A label such as Fe1 counts that element's sites, in the structure's order.", "The formation energy is relative to fcc Ca, Fe's fitted energy, grey Sn and O₂'s fitted energy.", "Our list of phases has no other structure of this formula, so none was compared.", "In our tests on oxides, the gap in r²SCAN with a U missed measured ones by 0.5 eV on average, and was about as often too wide as too narrow.", "r²SCAN+U can choose the wrong magnetic order, or give one to a crystal that really has none."], "caution": "Some of these results are doubtful; see the notes after them.", "values": {"formation_energy_eV_per_atom": -2.167, "energy_above_hull_meV_per_atom": 6, "band_gap_eV": 1.04, "gap_is_direct": false, "least_direct_gap_eV": 1.17, "density_g_per_cm3": 6.03, "volume_Å3_per_atom": 11.83, "magnetic_order": "ferromagnetic", "kind_of_order_is_decided_in_this_method": false, "net_moment_μB_per_formula_unit": 4.0, "formation_energy_with_spin_orbit_eV_per_atom": -2.162, "band_gap_with_spin_orbit_eV": 1.04, "dimensions_of_bonding": 3, "is_polar": false, "nearest_neighbours_Å": {"Sn–O": 2.04, "Fe–O": 2.05, "Ca–O": 2.35}, "neighbours": {"Ca": "10 O (6 at 2.35 to 2.53 and 4 at 2.84 Å)", "Fe1 and Fe2": "4 O at 2.05 Å [FeO₄, with angles of 90, 101, 114 and 180°]", "Sn": "6 O (2 at 2.04 and 4 at 2.08 Å) [SnO₆ octahedron]", "O1": "1 Fe at 2.05 Å, 2 Sn at 2.08 Å and 2 Ca at 2.84 Å", "O2": "2 Sn at 2.04 Å (145° apart) and 2 Ca at 2.35 and 2.48 Å", "O3": "1 Fe at 2.05 Å, 2 Sn at 2.08 Å and 1 Ca at 2.53 Å"}, "shortest_distances_of_other_pairs_Å": {"Ca–Sn": 3.24, "Fe–Sn": 3.37, "Sn–Sn": 3.88, "Ca–Fe": 3.89, "Ca–Ca": 3.92, "Fe–Fe": 3.92}, "lowest_mixture_of_other_formulas": [{"formula": "CaSnO3", "space_group": "Pnma", "share_of_atoms": 0.5, "formation_energy_eV_per_atom": -2.589, "structure_is_from": "the Materials Project"}, {"formula": "SnO2", "space_group": "P4_2/mnm", "share_of_atoms": 0.3, "formation_energy_eV_per_atom": -1.968, "structure_is_from": "the Materials Project"}, {"formula": "Fe3O4", "space_group": "Imma", "share_of_atoms": 0.175, "formation_energy_eV_per_atom": -1.65, "structure_is_from": "the Materials Project"}, {"formula": "Fe", "share_of_atoms": 0.025}], "energy_above_that_mixture_meV_per_atom": 6}, "structure": {"origin_choice": 2, "cell": {"a": 7.767, "c": 7.843}, "sites": [["Ca", "4d", 0.25, 0.25, 0.2203], ["Fe", "2a", 0.75, 0.25, 0.75], ["Fe", "2b", 0.75, 0.25, 0.25], ["Sn", "8e", 0, 0, 0], ["O", "8f", 0.0635, 0.9365, 0.25], ["O", "8g", 0.25, 0.0679, 0.9602], ["O", "8g", 0.25, 0.5454, 0.5844]], "relaxed_in": "r²SCAN+U (U = 2.5 eV on Fe)", "before_relaxation": {"source": "a calculated one from the Open Quantum Materials Database", "space_group": "P4_2/nmc", "origin_choice": 2, "cell": {"a": 7.794, "c": 7.828}, "sites": [["Ca", "4d", 0.25, 0.25, 0.219], ["Fe", "2a", 0.75, 0.25, 0.75], ["Fe", "2b", 0.75, 0.25, 0.25], ["Sn", "8e", 0, 0, 0], ["O", "8f", 0.0655, 0.9345, 0.25], ["O", "8g", 0.25, 0.069, 0.9588], ["O", "8g", 0.25, 0.541, 0.5902]]}}, "notes_on_the_results": {"notes": ["The lowest orders that were compared lie within 1 meV per magnetic atom of each other, so in this method the crystal would order only below about 10 K, if at all, unless other pairs of spins couple more strongly.", "Through its 10 O, Ca shares faces with 4 Sn, edges with 2 Ca, 2 Fe and 4 Sn, and corners with 4 Ca and 2 Fe. Through its 4 O, Fe1 shares edges with 4 Ca, and corners with 8 Sn. Through its 4 O, Fe2 shares corners with 4 Ca and 8 Sn. Through its 6 O, Sn shares faces with 2 Ca, edges with 2 Ca, and corners with 4 Fe and 6 Sn (Sn–O–Sn 138 to 145°).", "The lowest calculated mixture of competing phases rests on the fitted energy of Fe, with which that metal's compounds are usually off by 0.1 eV for each of its atoms, and seldom by over 0.3. Alloys and other metal-rich compounds of Fe are left out in r²SCAN+U, and one of them might lower the mixture.", "The magnetic order is undecided, since the lowest states are too close to rank with confidence.", "The gap depends on the order: in r²SCAN+U and on the same k-points, another state, with opposed spins and no net moment, has a gap that is 0.09 eV wider.", "Occupations of the d shells' natural orbitals, out of 1 for each spin, with U = 2.5 eV on Fe: Fe1, majority 1.00 × 3, 0.99, 0.98 and minority 0.94, 0.17, 0.05, 0.02 × 2; Fe2, majority 1.00 × 2, 0.99 × 3 and minority 0.98, 0.08 × 2, 0.06, 0.05.", "The electrons with a U may settle in several states, and this is the lowest that a search found in this cell.", "The band gap runs from the top of the valence bands at Γ in the minority spin to the bottom of the conduction bands at Γ in the other. The least direct gap within one spin lies at Γ."]}, "run_times": {"relaxation_and_ground_state": ["The learned potential PET-OMat, first guess at the structure, which DFT may not use (40 atoms): 13 s on 4 vCPUs (AMD EPYC).", "r²SCAN+U single point, 10 runs (40 atoms, 3×3×3 k-mesh, spin-polarised): from 20 s to 35 s (light settings) on 4 vCPUs (AMD EPYC), summing to 4.4 min.", "r²SCAN+U single point, 13 runs (spin-polarised): from 16 s (40 atoms, 32 k-points, light settings) to 2.1 min (80 atoms, 64 k-points) on 16 vCPUs (AMD EPYC), summing to 8.8 min.", "r²SCAN+U search for the lowest filling of the orbitals, 2 runs (40 atoms, 8 k-points, spin-polarised, light settings): 28 s to 23 min each on 4 vCPUs (AMD EPYC).", "r²SCAN+U relaxation (40 atoms, 36 k-points, spin-polarised, 5 steps): 26 s on 16 vCPUs (AMD EPYC).", "r²SCAN+U single point, 2 runs (40 atoms, 3×3×3 k-mesh): 25 s (light settings) and 66 s (spin-polarised) on 4 vCPUs (AMD EPYC).", "r²SCAN+U single point with band energies, 3 runs (40 atoms, spin-polarised): from 22 s (3×3×3 k-mesh, bands at 12 k-points) to 58 s (128 k-points, bands at 34 k-points) on 16 vCPUs (AMD EPYC), summing to 2.1 min.", "r²SCAN+U+SOC single point with band energies (40 atoms, 3×3×3 k-mesh, bands at 12 k-points): 61 s on 16 vCPUs (AMD EPYC).", "Together these used 5.2 vCPU-hours."]}}